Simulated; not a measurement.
{"formula": "Ca2Mg3Pt2In", "space_group": "Cm", "property": "electric field gradients and quadrupole couplings", "method": {"name": "r²SCAN", "program": "dft", "known_error": "These runs use's own PAW data, which differ from the ground state's."}, "notes": ["The gradients are for atoms at rest. Vzz is the tensor's principal value of largest size. A coupling is the size of eQVzz/h, for the isotope's tabulated quadrupole moment Q (Stone, IAEA, INDC(NDS)-0833, 2021). A site's number counts its element's sites in the structure's order.", "Spin–orbit coupling is left out, which can move the gradients at and beside Pt and In. In our tests it moved some heavy elements' by next to nothing, and Bi's in Bi₂Se₃ by over half."], "caution": "Some of these results are doubtful; see the notes after them.", "structure": {"cell": {"a": 10.456, "b": 4.262, "c": 8.1, "beta": 90.39}, "sites": [["Ca", "2a", 0, 0, 0], ["Ca", "2a", 0.1182, 0, 0.5052], ["Mg", "2a", 0.3958, 0, 0.3112], ["Mg", "2a", 0.7167, 0, 0.1939], ["Mg", "2a", 0.7166, 0, 0.8093], ["Pt", "2a", 0.2852, 0, 0.0025], ["Pt", "2a", 0.8297, 0, 0.501], ["In", "2a", 0.4153, 0, 0.6987]], "relaxed_in": "r²SCAN", "starting_structure": "a calculated one from the Open Quantum Materials Database"}, "values": {"sites": {"Ca1": {"Vzz_1e21_V_per_m2": 3.09, "asymmetry": 0.97, "isotope": "43Ca", "quadrupole_coupling_size_MHz": 3.04, "highest_NQR_line_MHz": 0.586}, "Ca2": {"Vzz_1e21_V_per_m2": 3.25, "asymmetry": 0.74, "isotope": "43Ca", "quadrupole_coupling_size_MHz": 3.21, "highest_NQR_line_MHz": 0.647}, "Mg1": {"Vzz_1e21_V_per_m2": 1.51, "asymmetry": 0.55, "isotope": "25Mg", "quadrupole_coupling_size_MHz": 7.27, "highest_NQR_line_MHz": 2.07}, "Mg2": {"Vzz_1e21_V_per_m2": 1.57, "asymmetry": 0.7, "isotope": "25Mg", "quadrupole_coupling_size_MHz": 7.57, "highest_NQR_line_MHz": 2.1}, "Mg3": {"Vzz_1e21_V_per_m2": 1.1, "asymmetry": 0.93, "isotope": "25Mg", "quadrupole_coupling_size_MHz": 5.29, "highest_NQR_line_MHz": 1.42}, "Pt1": {"Vzz_1e21_V_per_m2": -13.4, "asymmetry": 0.53, "Vzz_axis": "at 53° to its shortest bond (to Mg)"}, "Pt2": {"Vzz_1e21_V_per_m2": 14.2, "asymmetry": 0.63, "Vzz_axis": "at 68° to its shortest bond (to Mg)"}, "In": {"Vzz_1e21_V_per_m2": -5.24, "asymmetry": 0.24, "isotope": "115In", "quadrupole_coupling_size_MHz": 97.9, "highest_NQR_line_MHz": 16.2}}}, "ground_state": {"method": "r²SCAN", "program": "dft", "energy_above_hull_meV_per_atom": 28, "magnetic_order": "none"}, "notes_on_the_results": {"notes": ["By Löwdin's projections in the DFT code, Pt1's d orbitals hold 9.38 electrons, and dxy + dx²−y² − (dxz + dyz)/2 − dz² is +0.03, with z along the axis of Vzz; Pt2's d orbitals hold 9.33 electrons, and dxy + dx²−y² − (dxz + dyz)/2 − dz² is −0.04, with z along the axis of Vzz. These counts move charge from anions to cations, so they compare only between sites with like neighbours, and to about 0.03 electron. A positive imbalance makes Vzz more positive, but uneven p orbitals, which aren't counted, often outweigh it.", "The gradient at Pt1 and Pt2 is what is left of large parts that cancel.", "At Ca1, Ca2, Mg1, Mg2, Mg3 and In, a coarser mesh of k-points may change the gradient by up to a quarter, or by 0.04 × 10²¹ V/m² where it is small.", "We haven't compared a gradient at Pt1 and Pt2 with measurement, so the known error doesn't cover it.", "Where the asymmetry is near 1, Vzz's sign and axis say little."]}, "run_times": {"this_property": ["r²SCAN single point with electric field gradients (8 atoms, 2,240 k-points): 2.1 min on 16 vCPUs (Intel Xeon).", "r²SCAN single point with electric field gradients on a coarser k-mesh as a check (8 atoms, 1,024 k-points): 83 s on 4 vCPUs (Intel Xeon).", "r²SCAN single point (8 atoms, 480 k-points): 19 s on 16 vCPUs (AMD EPYC).", "Together these used 45 vCPU-minutes."]}}